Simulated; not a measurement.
{"formula": "Ca2MgGe2O7", "space_group": "P-42_1m", "property": "refractive index and optical absorption", "method": {"name": "r²SCAN by independent particles, moved to HSE06's gap, without excitons, local fields, phonons or spin–orbit coupling", "program": "dft", "known_error": "In our tests on 54 crystals with direct gaps over 1.2 eV, it missed the refractive index measured below the gap by 3% on average, while Abbe numbers were about a quarter too high, and absorption near the edge was often only half the measured."}, "notes": ["The remaining notes are on the crystal's structure and ground state.", "The gap in r²SCAN is typically 20 to 30% too narrow, by our tests."], "values": {"refractive_index_at_long_wavelengths": 1.71, "electronic_permittivity": 2.91, "refractive_index_at_589_nm": 1.73, "refractive_index_at_589_nm_by_polarisation": {"across c": 1.71, "along c": 1.76}, "birefringence_at_long_wavelengths": 0.048, "birefringence_at_589_nm": 0.05, "abbe_number": 48, "onset_of_direct_absorption_at_1_per_μm_eV": 5.52, "onset_above_band_gap_eV": 0.13, "onset_of_direct_absorption_at_10_per_μm_eV": 6.05, "direct_absorption_at_589_nm_per_μm": 0, "efficiency_of_an_ideal_solar_cell_0.5_μm_thick_by_direct_absorption_percent": 0.0}, "structure": {"cell": {"a": 7.982, "c": 5.143}, "sites": [["Ca", "4e", 0.1664, 0.6664, 0.4896], ["Mg", "2a", 0, 0, 0], ["Ge", "4e", 0.3554, 0.8554, 0.0595], ["O", "2c", 0, 0.5, 0.7952], ["O", "4e", 0.3605, 0.8605, 0.7246], ["O", "8f", 0.0864, 0.1726, 0.7775]], "relaxed_in": "r²SCAN", "starting_structure": "a calculated one from the Open Quantum Materials Database"}, "ground_state": {"method": "r²SCAN", "program": "dft", "energy_above_hull_meV_per_atom": 54, "magnetic_order": "none"}, "notes_on_the_results": {"notes": ["Every transition is moved up by 1.08 eV, which makes the least direct gap 5.51 eV, as in HSE06. The band gap in HSE06 is 5.40 eV, and without phonons nothing is absorbed between the two.", "The transition across r²SCAN's least direct gap, at Γ, is allowed: its Kane energy 2|p|²/m is 4.21 eV, as a mean over polarisations (6.3 across c and 0.00 along c). That is summed over the 2 transitions within about 0.03 eV of the lowest.", "Some polarisation reaches 1 per μm at 5.51 eV, and at 5.70 eV all of them do, a spread of 0.19 eV. By axis, it is first reached at 5.51 eV across c and 5.70 eV along c.", "Up to 13 eV, the mean ε₂, smoothed, has peaks of 3.0 at 8.6 eV and 3.4 at 10.2 eV.", "The onsets share the error of HSE06's gap. In our tests on crystals other than halides to which it gave 4 to 6 eV, HSE06 missed 14 measured band gaps by 0.4 eV on average, nearly always too narrow, and 28 edges of absorption by as much, either way."]}, "run_times": {"this_property": ["HSE06 single point with band energies (24 atoms, 16 k-points, bands at 1 k-point): 27 s on 16 vCPUs (AMD EPYC).", "r²SCAN single point with independent-particle optics, 2 runs (24 atoms, 48 k-points): 38 s (1 k-point for the optics, 62 empty bands) and 9.5 min (91 empty bands) on 4 vCPUs (AMD EPYC).", "Together these used 48 vCPU-minutes."]}}